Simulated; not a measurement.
{"formula": "MnF3", "space_group": "Pbam", "property": "lattice thermal conductivity", "of": {"temperature_K": 300}, "method": {"name": "harmonic phonons by finite displacements in r²SCAN+U", "program": "Our DFT code for the forces and phonopy 4.13 for the interpolation, with our own scripts for the force constants and sums", "known_error": "In our tests of r²SCAN, 11 of 136 crystals with a measured structure had an imaginary mode, and in 7 crystals whose lowest mode was at 20i to 73i cm⁻¹, VASP's lay within 9 cm⁻¹ of it."}, "notes": ["Wavevectors q are in the reciprocal axes of the conventional cell.", "The remaining notes are on the crystal's structure and ground state.", "In our tests on five chlorides and bromides, the gap in r²SCAN with a U was up to 1.5 eV too narrow. We have tested no fluoride, whose gap may be several eV too narrow.", "r²SCAN+U can choose the wrong magnetic order, or give one to a crystal that really has none."], "caution": "Some of these results are doubtful; see the notes after them.", "values": {"conductivity_W_per_m_K": null}, "structure": {"cell": {"a": 5.32, "b": 5.488, "c": 3.824}, "sites": [["Mn", "2a", 0, 0, 0], ["F", "2b", 0, 0, 0.5], ["F", "4g", 0.2172, 0.311, 0]], "relaxed_in": "r²SCAN+U (U = 1.7 eV on Mn)", "starting_structure": "a calculated one from the Materials Project"}, "ground_state": {"method": "r²SCAN+U", "program": "our DFT code", "energy_above_hull_meV_per_atom": 13, "magnetic_order": "ferromagnetic"}, "notes_on_the_results": {"notes": ["No conductivity was calculated, since the Boltzmann equation needs every phonon to be real.", "With so small a gap the electrons are smeared by 0.15 eV, as a metal's are, which can put some of them across it.", "There are imaginary modes at 2 of the 8 wavevectors that were calculated. The lowest calculated mode is 284i cm⁻¹ at q = (0, 0, 1/2). It has 100% of its kinetic energy on F. F moves furthest. So the crystal, as calculated, would distort at 0 K.", "The remaining notes are on the crystal's structure and ground state.", "The crystal lies 13 meV per atom above another structure of this formula, a measured one (COD 2310706) in space group C2/c.", "The gap depends on the magnetic order: on the k-points of the final runs in r²SCAN+U, an order with opposed spins at +10.6 meV per Mn has a gap about 1.4 eV wider than the given order's."]}, "run_times": {"this_property": ["Our DFT code, r²SCAN+U single point, 44 runs (spin-polarised): from 13 s (8 atoms, 960 k-points) to 2.7 min (16 atoms, 480 k-points) on 16 vCPUs, summing to 61 min.", "phonopy, phonon spectrum and thermal properties from given force constants (8 atoms): 1 s on 4 vCPUs (Intel Xeon).", "phonopy, phonon density of states from given force constants (8 atoms): 1 s on 4 vCPUs (Intel Xeon).", "Together these used 16 vCPU-hours."]}}